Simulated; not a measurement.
{"formula": "Na5HfAs3", "space_group": "P2_1/c", "property": "refractive index and optical absorption", "method": {"name": "r²SCAN by independent particles, moved to HSE06's gap, without excitons, local fields, phonons or spin–orbit coupling", "program": "dft", "known_error": "In our tests on 54 crystals with direct gaps over 1.2 eV, it missed the refractive index measured below the gap by 3% on average, while Abbe numbers were about a quarter too high, and absorption near the edge was often only half the measured."}, "notes": ["The onsets share the error of HSE06's gap. In our tests on 150 semiconductors to which it gave 1 to 4 eV, HSE06 missed the measured gap by 0.3 eV on average, and was up to about 1 eV too narrow in ionic ones.", "Coordinates of k are in the reciprocal axes of the conventional cell.", "The remaining notes are on the crystal's structure and ground state.", "The gap in r²SCAN is typically 20 to 30% too narrow, by our tests."], "caution": "Some of these results are doubtful; see the notes after them.", "values": {"refractive_index_at_long_wavelengths": 2.6, "electronic_permittivity": 6.75, "refractive_index_at_589_nm": 3.26, "refractive_index_at_589_nm_by_polarisation": {"at 21° from c": 2.99, "at 52° from a": 3.1, "along b": 3.65}, "birefringence_at_long_wavelengths": 0.039, "birefringence_at_589_nm": 0.668, "abbe_number": null, "onset_of_direct_absorption_at_1_per_μm_eV": 1.77, "onset_above_band_gap_eV": 0.2, "onset_of_direct_absorption_at_10_per_μm_eV": 2.69, "direct_absorption_at_589_nm_per_μm": 2.4, "efficiency_of_an_ideal_solar_cell_0.5_μm_thick_by_direct_absorption_percent": 21.8}, "structure": {"cell": {"a": 8.419, "b": 7.521, "c": 16.101, "beta": 121.01}, "sites": [["Na", "4e", 0.0023, 0.1624, 0.0812], ["Na", "4e", 0.0844, 0.0069, 0.7626], ["Na", "4e", 0.2594, 0.512, 0.0932], ["Na", "4e", 0.3205, 0.6536, 0.7426], ["Na", "4e", 0.4042, 0.0286, 0.0846], ["Hf", "4e", 0.3386, 0.1418, 0.4136], ["As", "4e", 0.0559, 0.2412, 0.9173], ["As", "4e", 0.3423, 0.707, 0.9299], ["As", "4e", 0.3532, 0.2374, 0.2648]], "relaxed_in": "r²SCAN", "starting_structure": "a measured one from the Crystallography Open Database"}, "ground_state": {"method": "r²SCAN", "program": "dft", "energy_above_hull_meV_per_atom": 0, "magnetic_order": "none"}, "notes_on_the_results": {"notes": ["Every transition is moved up by 0.36 eV, which makes the least direct gap 1.61 eV, as in HSE06. The band gap in HSE06 is 1.57 eV, and without phonons nothing is absorbed between the two.", "The transition across r²SCAN's least direct gap, at the zone-boundary point k = (0, 0.5, 0), is weak: its Kane energy 2|p|²/m is 0.02 eV, as a mean over polarisations. Several states lie at each end, and the Kane energy is summed over those at one end. The first transition at that point whose mean Kane energy is 1 eV or more lies 1.11 eV higher.", "Some polarisation reaches 1 per μm at 1.69 eV, and at 2.50 eV all of them do, a spread of 0.81 eV. The first polarisation lies along b and the last at 24° from a, 90° apart. In between, the strongest absorption falls back to 0.71 per μm, at 2.01 eV.", "Up to 9 eV, the mean ε₂, smoothed by 0.1 eV, has peaks of 1.9 at 2.2 eV and 10 at 3.7 eV.", "Light of 589 nm lies above the direct gap, so the index there is the real part of a complex one, which we haven't tested and which can change fast with the wavelength. The mean index rises by 0.3311 from 656 to 486 nm, for an Abbe number of 6.9, which doesn't count, since the crystal absorbs at or near those wavelengths.", "Sunlight (AM1.5G) offers 26.6 mA/cm² above the band gap of 1.57 eV, of which a film 500 nm thick on a mirror, with no reflection at its front, absorbs 18.8. With only the radiative loss of a perfect absorber with that gap, a film's efficiency would be 21.8%."]}, "run_times": {"this_property": ["HSE06 single point with band energies (36 atoms, 12 k-points, bands at 8 k-points): 78 s on 32 vCPUs (AMD EPYC).", "r²SCAN single point with independent-particle optics (36 atoms, 24 k-points, 12-point k-mesh for the optics, 412 bands, k·p interpolation between the k-points): 94 s on 16 vCPUs (AMD EPYC).", "r²SCAN single point with independent-particle optics (36 atoms, 24 k-points, 1 k-point for the optics, 73 empty bands): 39 s on 16 vCPUs (AMD EPYC).", "Together these used 77 vCPU-minutes."]}}